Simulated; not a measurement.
{"formula": "RbNbH2Cl8", "space_group": "P-1", "property": "effective masses", "method": {"name": "r²SCAN+rVV10 without spin–orbit coupling or phonons, as the bare bands' conductivity masses, averaged over each edge's carriers at 300 K", "program": "The DFT code and BoltzTraP2 26.3.1"}, "notes": ["A carrier's mass is the harmonic mean over directions.", "The distance to the next band is the least at one k-point, among the states within 0.1 eV of the edge.", "Coordinates of k are in the reciprocal axes of the conventional cell.", "The remaining notes are on the crystal's structure and ground state.", "The gap of a halide in r²SCAN+rVV10 is typically 25 to 35% too narrow, by our tests."], "caution": "Some of these results are doubtful; see the notes after them.", "values": {"electron_mass_mₑ": 5.4, "electron_masses_by_direction_mₑ": {"at 4° from a": 3.0, "at 16° from c": 6.1, "at 4° from the normal to the ac plane": 20}, "electron_density_of_states_mass_mₑ": 6.4, "effective_density_of_conduction_states_at_300_K_per_cm3": 4.1e+20, "conduction_bottom_at": "zone-boundary point k = (0.5, 0.5, 0.5)", "distance_to_the_next_conduction_band_eV": 0.02, "hole_mass_mₑ": 4.8, "hole_masses_by_direction_mₑ": {"at 20° from [110]": 2.4, "at 23° from [1−10]": 6.2, "at 20° from [101]": 26}, "hole_density_of_states_mass_mₑ": 9.0, "effective_density_of_valence_states_at_300_K_per_cm3": 6.7e+20, "valence_top_at": "near k = (0.14, 0.05, 0.44)", "distance_to_the_next_valence_band_eV": 0.01}, "structure": {"cell": {"a": 6.168, "b": 6.567, "c": 8.088, "alpha": 75.25, "beta": 77.8, "gamma": 85.82}, "sites": [["Rb", "1a", 0, 0, 0], ["Nb", "1g", 0, 0.5, 0.5], ["H", "2i", 0.43, 0.2905, 0.1891], ["Cl", "2i", 0.0569, 0.5261, 0.7748], ["Cl", "2i", 0.1799, 0.8231, 0.3684], ["Cl", "2i", 0.3427, 0.314, 0.4582], ["Cl", "2i", 0.4863, 0.2331, 0.0423]], "relaxed_in": "r²SCAN+rVV10", "starting_structure": "a calculated one from the Alexandria database"}, "ground_state": {"method": "r²SCAN+rVV10", "program": "dft", "energy_above_hull_meV_per_atom": 27, "magnetic_order": "none"}, "notes_on_the_results": {"notes": ["The remaining notes are on the crystal's structure and ground state.", "The crystal's strongest bonds, judged by their lengths, formed layers before its relaxation, and now form a three-dimensional network."], "on_the_method": {"known_error": "We have no test on bands as narrow as its electrons' and holes', whose masses depend strongly on the functional, and whose real carriers often hop as small polarons."}}, "run_times": {"this_property": ["r²SCAN+rVV10 single point with band energies, 5 runs (12 atoms, 32 k-points): from 5 s (bands at 99 k-points) to 21 s (bands at 320 k-points) on 16 vCPUs, summing to 57 s.", "r²SCAN+rVV10 single point with band energies (12 atoms, 32 k-points, bands at 1 k-point): 20 s on 4 vCPUs (Intel Xeon).", "BoltzTraP2, band interpolation and Boltzmann transport (12 atoms, 10 bands, 629 irreducible k-points): 9 s on 4 vCPUs (Intel Xeon).", "Together these used 17 vCPU-minutes."]}}